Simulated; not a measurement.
{"formula": "Rb4ThMo4O16", "space_group": "C2/c", "property": "point defect", "of": {"defect": "Y on Th's site"}, "method": {"name": "HSE06 supercell at one k-point, with the atoms held where r²SCAN left them after a search in PBEsol, and corrected for its size", "program": "VASP 6.6.1, with our DFT code for the band gap and the permittivities, and pydefect 0.10.1 for the correction", "known_error": "Only two deep acceptors' levels were checked, which were 0.06 and 0.13 eV deeper than measured; it binds localised holes less deeply than our study in r²SCAN, by up to 2 eV in the widest gaps."}, "notes": ["Charges from +1 to −1 were calculated, in a supercell of 100 atoms whose images lie 12.8 Å apart. There, at one mean-value k-point, away from Γ, VASP relaxed ten defect structures with PBEsol, and then, with r²SCAN, the best at each charge that the defect held. A relaxation stops, often at its first step in the second functional, once it is predicted to gain under 4 meV more in the first or 8 meV in the second, and that gain is counted. One that runs out of steps may have up to 50 meV left. The size correction (after Kumagai and Oba) uses a static permittivity of 7.3 to 10.3 by axis.", "VASP then ran HSE06 on four of the defect's structures and on the perfect cell, with the atoms held. Those are the states that were stable in r²SCAN or might become so, and the hybrid hasn't tested any other charge. The valence-band top is the perfect cell's highest level, moved by r²SCAN's step from its k-point to the true top, and the gap of 5.1 eV is HSE06's by our DFT code. These values leave out spin–orbit coupling, which hardly changes the ground state's gap.", "The remaining notes are on the crystal's structure and ground state.", "In a wide-gap oxide of Ti, V, Nb, Ta, Mo or W, the gap in r²SCAN is typically 0 to 15% below the measured edge of absorption, by our tests."], "caution": "Some of these results are doubtful; see the notes after them.", "values": {"stable_charges": null, "transition_levels": null}, "structure": {"cell": {"a": 26.921, "b": 6.39, "c": 11.408, "beta": 114.05}, "sites": [["Rb", "8f", 0.1106, 0.2483, 0.2058], ["Rb", "8f", 0.2253, 0.2523, 0.6494], ["Th", "4e", 0, 0.7475, 0.25], ["Mo", "8f", 0.0509, 0.2453, 0.474], ["Mo", "8f", 0.1637, 0.2176, 0.9182], ["O", "8f", 0.0027, 0.0535, 0.381], ["O", "8f", 0.0318, 0.362, 0.5919], ["O", "8f", 0.0554, 0.4408, 0.3678], ["O", "8f", 0.0911, 0.1583, 0.8393], ["O", "8f", 0.114, 0.1328, 0.5546], ["O", "8f", 0.1806, 0.4221, 0.8389], ["O", "8f", 0.1834, 0.2852, 0.0804], ["O", "8f", 0.1976, 0.01, 0.4051]], "relaxed_in": "r²SCAN", "starting_structure": "a measured one from the Crystallography Open Database"}, "ground_state": {"method": "r²SCAN", "program": "our DFT code", "energy_above_hull_meV_per_atom": 0, "magnetic_order": "none"}, "notes_on_the_results": {"notes": ["Its levels in HSE06 aren't settled, since not every run finished soundly.", "Counting from the valence-band top, the study from r²SCAN's energies, in the same gap, has (+1/0) unsettled at 0.86 eV; (0/−1) at 1.44 eV. That study's energy at a charge of 0 isn't plain r²SCAN's, whose self-interaction tends to spread a carrier. The trapped hole's energy is taken from its orbital, as calculated in the same structure without that carrier.", "These further numbers aren't settled. By HSE06's own states, at +1, 0 and −1, the metastable (0/−1) lies 1.01 eV above the valence-band top, and (+1/−1) lies 1.20 eV above the valence-band top."]}, "run_times": {"this_property": ["Our DFT code, r²SCAN single point (50 atoms, 15 k-points): 12 s on 16 vCPUs (AMD EPYC).", "Our DFT code, HSE06 single point with band energies (50 atoms, 9 k-points, bands at 4 k-points): 6.1 min on 32 vCPUs (AMD EPYC).", "Our DFT code, r²SCAN single point with band energies (50 atoms, 36 k-points, bands at 4 k-points): 22 s on 16 vCPUs (AMD EPYC).", "Our DFT code, r²SCAN DFPT Γ-point phonons, permittivity and Born charges with their ground state (50 atoms, 15 k-points, further k-points of its own for the field's response): 4.4 min on 16 vCPUs (AMD EPYC).", "pydefect, finite-size charge corrections, 20 runs: 2 to 6 s each on 4 vCPUs, summing to 49 s.", "Its runs, timed or not, include those on the perfect crystal, and the semilocal search for the defect's structures."]}}